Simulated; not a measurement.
{"property": "migration barrier of a dopant or an impurity", "host": "Ga2O3", "host_structure": "β-phase", "guest": "Sb", "defect": "interstitial Sb", "charge": 3, "unpaired_electrons": 0, "choice_of_charge": "A rough first look in r²SCAN tried the charges +5, +3, +1 and −1. This one was taken as the lowest of those over part of the gap. It needn't be the stable one at a given Fermi level.", "definition": "The highest point of the lowest path that was found on which the guest can travel without end in at least one direction, counted from the defect's lowest form (a form is a relaxed local minimum), at a fixed charge and spin. As for diffusion in equilibrium, the path needn't pass through that form, though a guest that starts there has to get out of it first. The guest may take a host atom's site while that atom stays beside it (within 3.3 Å for the lowest form, unless the path has a lower one, and about 4.5 Å on the way, or 0.3 Å more in the larger cell). It leaves out the energy to form the defect, and any trapping at others.", "method": "Plane-wave PAW DFT in our DFT code, on the host's r²SCAN lattice, with the supercell fixed and all atoms free. Forms were relaxed from many starts and joined by climbing-image elastic bands, in r²SCAN at 420 eV, in 90 sites with one mean-value k-point. The search then went on from its low forms and hops in 240 sites with one mean-value k-point. In all it took 200 relaxations and 200 bands in r²SCAN. r²SCAN's barrier is from single points on the deciding structures, at 520 eV with 2×2×2 k-points. HSE06's adds to each of those the change from r²SCAN to HSE06 in the 90-site cell, where both relaxed the forms and the bands. HSE06 had no search of its own. The barrier has no spin polarisation. Single points at 420 eV, with the searches' k-points, then tested the lowest form and the highest saddle against r²SCAN's triplet and, if that lay under 2.5 eV above, against a start with opposite spins. Warnings about magnetism can come from those. A charged cell has a uniform background, and no correction, which would nearly cancel in a barrier. There is no zero-point, thermal, spin–orbit or added dispersion term.", "known_errors": "Against measured barriers of interstitials, r²SCAN missed 13 in covalent semiconductors, mostly silicon, by 0.11 eV on average (at worst 0.75 too low); 5 of H, Li and He in TiO₂, SnO₂ and In₂O₃ by 0.42 eV on average (at worst 1.15 too low); and 10 loosely measured ones, most in nitrides, by 0.43 eV on average (at worst 1.15 too low). HSE06 did about as well. None was of a halogen or in HfO₂, ZrO₂ or Al₂O₃, and a measured barrier can include trapping or be along a harder direction. The search can miss a lower form or path. A second one, with other random starts and twice the effort, moved 3 of 97 barriers by over 0.1 eV. VASP, on the same structures, came within 0.02 eV of 18 r²SCAN barriers of closed-shell defects in hosts with a gap, on average, and 0.11 at worst.", "migration_barrier_eV": {"r2SCAN": 0.97, "HSE06": 0.88}, "r2SCAN_barrier_is_for_travel": "along [0 1 0]", "directions": {"about": "These are r²SCAN's as relaxed, and those by extent count from form A. Directions and planes are in the conventional cell, and stand for their equivalents, which together may span more dimensions than one path does. All but the lowest had a lighter search, and so are upper bounds.", "r2SCAN_barriers_by_extent_of_travel_eV": {"along [0 1 0]": 0.97, "within the (1 0 0) plane": 1.78, "in all three dimensions": 1.98}, "if_it_never_rests_on_a_host_site": {"r2SCAN_barrier_eV": 0.91, "from_a_form_whose_r2SCAN_energy_is_eV": 0.06, "which_is": "Sb 1.0 Å from a site of Ga, with a displaced Ga atom 2.6 Å from it. Nearest to the guest are 4 O at 1.96 to 2.11 Å."}}, "path": {"about": "Structures and energies here are r²SCAN's as relaxed, before the final single points, and energies count from form A. A letter stands for all of a form's copies by symmetry, and a hop may be taken either way. Up to five of the lowest forms are listed, with those on the path. Other atoms than those named may lie well off their sites.", "forms": {"A": {"r2SCAN_energy_eV": 0.0, "is": "Sb on a site of Ga, with a displaced Ga atom 3.0 Å from it. Nearest to the guest are 3 O at 2.04 to 2.11 Å and 2 O at 2.31 to 2.42 Å."}, "B": {"r2SCAN_energy_eV": 0.06, "is": "Sb 1.0 Å from a site of Ga, with a displaced Ga atom 2.6 Å from it. Nearest to the guest are 4 O at 1.96 to 2.11 Å."}, "C": {"r2SCAN_energy_eV": 0.14, "is": "Sb 0.9 Å from a site of Ga, with a displaced Ga atom 2.8 Å from it. Nearest to the guest are 4 O at 1.97 to 2.20 Å."}, "D": {"r2SCAN_energy_eV": 0.15, "is": "Sb between the sites, with a displaced Ga atom 2.5 Å from it. Nearest to the guest are 4 O at 2.01 to 2.05 Å and 1 Ga at 2.51 Å."}, "E": {"r2SCAN_energy_eV": 0.21, "is": "Sb 0.9 Å from a site of Ga, with a displaced Ga atom 2.6 Å from it. Nearest to the guest are 4 O at 1.98 to 2.21 Å."}, "F": {"r2SCAN_energy_eV": 0.28, "is": "Sb between the sites. Nearest to the guest are 3 O at 1.96 to 2.00 Å and 1 O at 2.27 Å."}, "G": {"r2SCAN_energy_eV": 0.48, "is": "Sb between the sites. Nearest to the guest are 3 O at 2.01 to 2.04 Å and 1 O at 2.35 Å."}}, "hops": [{"hop": 1, "between": ["F", "D"], "largest_moves": "Ga by 1.0 Å, O by 0.9 Å and Sb by 0.8 Å", "r2SCAN_energies_along_it_eV": [0.28, 0.48, 0.82, 0.49, 0.28, 0.15]}, {"hop": 2, "between": ["G", "F"], "largest_moves": "Sb by 1.4 Å and Ga by 1.3 Å", "r2SCAN_energies_along_it_eV": [0.48, 0.97, 0.79, 0.58, 0.35, 0.28], "is_the_highest": true}], "a_sequence_of_hops_that_repeats": [1, 2, 2, 1], "at_the_highest_saddle": "Nearest to the guest are 3 O at 1.97 to 2.07 Å and 1 O at 2.42 Å.", "r2SCAN_top_of_the_lowest_path_found_that_passes_through_A_as_relaxed_eV": 1.49}, "r2SCAN_as_relaxed_by_sites_in_the_supercell_eV": {"90": 1.11, "240": 0.97, "90, for the larger cell's form and saddle": 1.05}, "structures": {"about": "The cells are the host's r²SCAN ones. The atoms are those within 4.5 Å of the guest, in Å from it, as r²SCAN relaxed them. The saddle needn't lie beside the lowest form.", "space_group": "C2/m (12)", "conventional_cell_ang": [[12.255, 0.0, 0.0], [0.0, 3.039, 0.0], [-1.386, 0.0, 5.64]], "supercell_ang": [[13.641, 0.0, -5.64], [-2.772, 9.117, 11.281], [-2.772, -9.117, 11.281]], "lowest_form": ["Sb 0.00 0.00 0.00", "O 1.86 -0.10 0.83", "O 0.53 1.64 -1.09", "O 0.50 -1.75 -1.07", "O -0.14 1.59 1.67", "O -0.30 -1.74 1.66", "O -2.67 -0.35 -0.36", "Ga -2.31 -1.65 0.93", "Ga -0.02 3.06 0.22", "O -1.12 -0.06 -2.92", "Ga -0.14 1.50 -2.83", "Ga 0.06 -3.24 0.13", "Ga -0.17 -1.64 -2.80", "Ga 1.71 1.52 2.37", "Ga 3.27 -0.08 -0.46", "Ga 1.75 -1.63 2.31", "Ga -3.06 1.45 -0.46", "O -2.40 -0.22 2.49", "O -1.94 2.88 -0.16", "O 2.72 -0.07 -2.21", "Ga -1.52 1.44 2.90", "O -1.87 -3.10 -0.14", "O 1.88 3.00 0.91", "O 1.31 -0.09 3.42", "O 1.87 -3.10 0.90", "Ga -1.31 -1.62 3.22", "O -3.44 1.44 -2.25", "Ga 3.18 2.96 -0.43", "O -1.16 2.99 -3.04", "O 4.19 1.45 -0.13", "Ga 3.20 -3.12 -0.43"], "highest_saddle": ["Sb 0.00 0.00 0.00", "O 0.31 1.11 -1.59", "O 1.91 -0.39 0.41", "O 0.08 -1.65 -1.25", "O -1.07 1.20 1.81", "O -2.42 -0.33 -0.47", "O -0.98 -1.88 1.68", "Ga -1.85 -1.99 0.08", "Ga -2.45 1.26 0.59", "Ga 2.28 1.27 -1.06", "Ga 2.08 -2.00 -0.87", "Ga 0.29 -0.37 -3.01", "O 1.66 2.56 0.32", "O 2.22 -0.41 -2.21", "Ga 2.19 -0.40 2.32", "Ga -1.27 -0.38 3.00", "O 0.70 -0.38 3.44", "O -1.65 -0.38 -3.16", "O -2.34 2.67 -0.51", "O 1.63 -3.42 0.36", "Ga 2.05 2.64 2.13", "Ga 0.25 2.69 -2.93", "O -3.16 -0.34 2.43", "O 3.09 1.16 2.48", "Ga -1.19 2.72 2.92", "O 2.20 2.73 -2.28", "O 4.01 1.15 -0.46", "O -2.33 -3.56 -0.54", "O 0.62 1.16 -4.09", "Ga -1.26 4.12 -0.16", "O 0.08 4.13 -1.47", "O 3.92 -1.94 -0.47", "O 0.72 2.63 3.46", "O 3.08 -1.95 2.47", "Ga -4.29 -0.43 -0.89", "O -1.66 2.65 -3.18", "O 0.57 -1.94 -4.01"]}, "warnings_in_any_run_including_those_set_aside": {"cutoff_below_recommended": "The cutoff of 420 eV is below the recommended 500 eV.", "neb_end_point": "The first end point is at least 0.201 eV higher than another geometry on the same side of the energy maximum, so the barrier from this end point is underestimated.", "barrier_in_doubt": "The path is highest at an end point, so it has no barrier, to the accuracy of force_tolerance.", "lost_moment": "An atom or the cell lost its initial magnetic moment."}, "run_times": ["a first look at one charge, with several r²SCAN relaxations side by side, in our DFT code (91 atoms): 212 s on 16 vCPUs (AMD EPYC).", "a stretch of the search, which is many r²SCAN relaxations and elastic bands, in our DFT code, 7 runs (91 to 241 atoms): 2,071 to 6,431 s each on 16 vCPUs (AMD EPYC).", "r²SCAN single point, in our DFT code, 2 runs (91 atoms): 18 to 20 s each on 16 vCPUs (AMD EPYC).", "r²SCAN single point, at the higher cutoff and on the finer mesh, in our DFT code, 7 runs (241 atoms): 218 to 291 s each on 16 vCPUs (AMD EPYC).", "relaxations in r²SCAN and then in HSE06, in our DFT code, 3 runs (91 atoms): 87 to 94 s each on 16 vCPUs (AMD EPYC).", "elastic bands in r²SCAN and then in HSE06, with their ends' relaxations, in our DFT code, 4 runs (91 atoms): 356 to 840 s each on 16 vCPUs (AMD EPYC, Intel Xeon).", "HSE06 single point, in our DFT code (91 atoms): 56 s on 16 vCPUs (AMD EPYC).", "r²SCAN single points that test a closed shell against spin-polarised states, in our DFT code, 2 runs (91 to 241 atoms): 51 to 272 s each on 16 vCPUs (AMD EPYC).", "r²SCAN and HSE06 single points that test a closed shell against spin-polarised states, in our DFT code (91 atoms): 207 s on 16 vCPUs (AMD EPYC)."]}